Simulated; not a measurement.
{"formula": "C7H11NNiO8", "space_group": "P-1", "property": "effective masses", "method": {"name": "r²SCAN+U+rVV10 without spin–orbit coupling or phonons, as the bare bands' conductivity masses, averaged over each edge's carriers at 300 K", "program": "The DFT code and BoltzTraP2 26.3.1"}, "notes": ["A carrier's mass is the harmonic mean over directions.", "The distance to the next band is the least at one k-point, among the states within 0.1 eV of the edge.", "A density-of-states mass is that of one band with both spins which would hold as many carriers.", "The moments are held in their order, which a real crystal may have lost at 300 K. Another order, even of nearly the same energy, can halve or double a heavy mass.", "Values are capped at 50 mₑ. A heavier mass is only rough, and the interpolation's noise can make it far too light.", "These masses can depend strongly on the U, and with the same U two codes differed by a quarter in one of our tests. Real carriers in such a crystal may hop as small polarons, which are left out.", "Coordinates of k are in the reciprocal axes of the conventional cell.", "The remaining notes are on the crystal's structure and ground state.", "In our tests on oxides of divalent Mn or Ni, the gap in r²SCAN with a U was mostly too narrow, by up to 1.8 eV.", "r²SCAN+U+rVV10 can choose the wrong magnetic order, or give one to a crystal that really has none."], "caution": "Some of these results are doubtful; see the notes after them.", "values": {"electron_mass_mₑ": 3.7, "electron_masses_by_direction_mₑ": {"at 9° from a": 1.6, "at 10° from the normal to the ac plane": 7.3, "at 6° from c": 46}, "electron_density_of_states_mass_mₑ": 3.3, "effective_density_of_conduction_states_at_300_K_per_cm3": 1.5e+20, "conduction_bottom_at": "zone-boundary point k = (−0.5, 0.5, 0.5)", "distance_to_the_next_conduction_band_of_its_spin_eV": 0.01, "distance_to_the_conduction_bottom_of_the_other_spin_eV": 0.03, "hole_mass_mₑ": 35, "hole_masses_by_direction_mₑ": {"at 6° from b": 16, "at 10° from the normal to the bc plane": "over 50", "at 11° from c": "over 50"}, "hole_density_of_states_mass_mₑ": 8.8, "effective_density_of_valence_states_at_300_K_per_cm3": 6.5e+20, "valence_top_at": "zone-boundary point k = (0.5, 0, −0.5)", "distance_to_the_next_valence_band_of_its_spin_eV": 0.2, "distance_to_the_valence_top_of_the_other_spin_eV": 0.64}, "structure": {"cell": {"a": 5.2, "b": 7.951, "c": 12.726, "alpha": 100.19, "beta": 94.93, "gamma": 104.5}, "sites": [["N", "2i", 0.0109, 0.2454, 0.0863], ["H", "2i", 0.1054, 0.1433, 0.4376], ["H", "2i", 0.1847, 0.1348, 0.8365], ["H", "2i", 0.1829, 0.0392, 0.6447], ["H", "2i", 0.2549, 0.4094, 0.8796], ["H", "2i", 0.3229, 0.6004, 0.6242], ["H", "2i", 0.2993, 0.7001, 1.0011], ["H", "2i", 0.3285, 0.2941, 0.5107], ["H", "2i", 0.3145, 0.8854, 0.6636], ["H", "2i", 0.207, 0.5602, 0.5039], ["H", "2i", 0.393, 0.4993, 0.3136], ["H", "2i", 0.4102, 0.0597, 0.8887], ["Ni", "1a", 0, 0, 0], ["Ni", "1f", 0.5, 0, 0.5], ["C", "2i", 0.0736, 0.5671, 0.2271], ["C", "2i", 0.1053, 0.7403, 0.3051], ["C", "2i", 0.1218, 0.4893, 0.8627], ["C", "2i", 0.1468, 0.6509, 0.9311], ["C", "2i", 0.2016, 0.2994, 0.1725], ["C", "2i", 0.2389, 0.4588, 0.2445], ["C", "2i", 0.3753, 0.177, 0.1848], ["O", "2i", 0.0481, 0.1677, 0.7179], ["O", "2i", 0.2391, 0.5031, 0.563], ["O", "2i", 0.2714, 0.1211, 0.9053], ["O", "2i", 0.2395, 0.9368, 0.6066], ["O", "2i", 0.2989, 0.1797, 0.4615], ["O", "2i", 0.2812, 0.7774, 0.3857], ["O", "2i", 0.3174, 0.0311, 0.1161], ["O", "2i", 0.4315, 0.7738, 0.7418]], "relaxed_in": "r²SCAN+U+rVV10 (U = 2.4 eV on Ni)", "starting_structure": "a measured one from the Crystallography Open Database"}, "ground_state": {"method": "r²SCAN+U+rVV10", "program": "dft", "energy_above_hull_meV_per_atom": 109, "magnetic_order": "ferromagnetic", "kind_of_order_is_decided_in_this_method": false}, "notes_on_the_results": {"notes": ["Holes, whose edge lies at the zone-boundary point k = (0.5, 0, −0.5): 15.9 mₑ at 6° from b, 67 at 10° from the normal to the bc plane and 130 at 11° from c, with a harmonic mean of 35.1. Their density-of-states mass, that of one band with both spins which would hold as many carriers as all their valleys do, is 8.75 mₑ. At the edge's own wavevector, the next band of its spin lies 0.25 eV lower. Among the states within 0.1 eV of the edge, that vertical distance falls to about 0.20 eV. The other spin's edge lies about 0.64 eV lower.", "The remaining notes are on the crystal's structure and ground state.", "Its volume ends 7% smaller than in the measured structure from which it began. The calculation leaves out thermal and zero-point expansion.", "The magnetic order is undecided, since the lowest states are too close to rank with confidence."], "on_the_method": {"known_error": "We have no test on magnets or on bands as narrow as its electrons' and holes', whose masses depend strongly on the functional and the U, and whose real carriers often hop as small polarons."}}, "run_times": {"this_property": ["r²SCAN+U+rVV10 single point with band energies, 5 runs (56 atoms, 96 k-points, spin-polarised): from 2.3 min (bands at 61 k-points) to 3.6 min (bands at 320 k-points) on 16 vCPUs (Intel Xeon), summing to 15 min.", "BoltzTraP2, band interpolation and Boltzmann transport (56 atoms, 8 bands, 462 irreducible k-points): 6 s on 4 vCPUs (Intel Xeon).", "Together these used 4.1 vCPU-hours."]}}